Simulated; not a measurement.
{"step": "MoOCl2* → MoCl2* + O*", "face": "β-Mo₂N(001)", "about": "Part of a network of reactions for the thermal atomic layer deposition of Mo2N on itself. The slab was cut from the crystal at rev-vdW-DF2's lattice (a = 4.244, c = 7.987 Å), and is 10.3 Å thick, with its lowest 67% of atoms held and Mo and N outermost. In rev-vdW-DF2 it had the lowest surface energy of 12 endings with the film's own formula, of 8 low-index faces that aren't polar, each in its smallest cell. In rev-vdW-DF2's tests of this slab with Cl, CO and an adatom, a finer k-mesh than the energies' moved an energy of adsorption by up to 0.03 eV (1.3%), a wider cell (where the site was the same) by 0.01 eV (0.4%), and more held layers by 0.01 eV (0.6%), where the percentages are of those energies' mean size. In rev-vdW-DF2 3.5% of the bulk crystal's phonon modes are imaginary, down to 125i cm⁻¹, so it may distort, though this slab didn't. By that functional's static energies this ending would take up more N wherever the film is stable, so a lone fragment here binds to a face that would probably be partly covered. Vibrations are taken on a rigid slab, so by the reduced mass the stretch of a bond to one of its N, other than H's, can be a quarter or more too low. The film is taken to be this form of the crystal, though it may grow in another, or be amorphous.", "method": "Plane-wave PAW DFT in our DFT code. rev-vdW-DF2 made the structures and vibrations, from starts that learned potentials proposed, and r²SCAN+rVV10, optB88-vdW and RPBE are single points on those structures. optB88-vdW is close kin to rev-vdW-DF2, so their agreement shows little, and RPBE has no dispersion, so it binds large fragments too weakly. A star marks what is adsorbed. Each fragment is alone in its cell on a clean face, where a film that grows is crowded and rough. Energies are electronic, with no zero-point energy unless they say so. The slab is Mo72N36, with its lowest 72 atoms held, in a cell of 1.08 nm² by 25 Å, with a dipole correction. Its k-mesh is 2×2 shifted for structures and 3×3 shifted for energies, which are extrapolated from a Gaussian smearing of 0.2 eV. Each energy had a search for lower electronic states. rev-vdW-DF2's also tested for a magnet, and the other methods have spin only where it found one. Wavenumbers are with the slab held still, so by the reduced mass the stretch of a bond to one of its atoms is too low, by up to about half where that atom is much the lighter. Reactants and products are each at their lowest found, and apart, from runs that aren't among those timed here. Atoms count as bonded within 1.22 times the sum of their covalent radii plus 0.1 Å, and hollows of different stacking aren't told apart.", "search": "The learned potential PET-MAD began 18 scans and 40 guesses with the bonds half made, and refined the lowest, which it also tried at 24 other places. Another learned potential climbed from 32 copies of the lowest tops. DFT tried 2 of the lowest paths, and a lower one may exist. Moves between sites and conformers are taken to be faster than the step. One calculator jumped between all these structures, which is the likely cause of any warning on its trajectory's energy.", "known_errors": ["Against 15 barriers of small molecules on Ru, Rh, Ir and NiAl, derived from measurements (three are those of functionals that match molecular beams, one of them RPBE), the mean absolute error was 0.41 eV (46% of the mean size) in rev-vdW-DF2, 0.50 (55%) in r²SCAN+rVV10, 0.35 (39%) in optB88-vdW and 0.16 (18%) in RPBE. On average rev-vdW-DF2 put the 7 from the gas 0.56 eV (77%) too low, the 5 splittings on the surface 0.29 eV (31%) too low and the 3 recombinations 0.28 eV (22%) too high. In rev-vdW-DF2, 29 differences between them of over 0.2 eV (0.87 on average) were 58% off, and 86% had the right sign. So rev-vdW-DF2 missed our pass mark (0.2 eV and 25%, with differences under 50% off and 85% right in sign). RPBE met it. Trends between faces are barely tested. No measured case had a halogen, a precursor or a large ligand, or was on Mo or a silicide.", "In all 26 whole reactions that were checked against tabulated enthalpies (of metal halides, carbonyls and RuO₄), all four methods put the way from the gaseous precursor to the film too far uphill, by a mean 1.6 to 1.9 eV a molecule (47% to 57% of the mean size). Their spread doesn't show this error, and how it's shared among the steps is unknown.", "A random 162 steps were searched again on PET-MAD alone, about three times as hard and from another seed. In rev-vdW-DF2 its top was over 0.1 eV lower (about 14% of a typical barrier) in 24, and that much higher in 11. Only 10 of the lower ones were converged saddles that lead to the products, and those were at most 0.5 eV lower.", "As a test of the program alone, VASP made r²SCAN+rVV10 single points on the same structures for 1099 steps of smaller fragments without spin. Its barriers differed from our DFT code's by a mean 0.004 eV (0.6% of their mean size), and by at most 0.03."], "outcome": "The top is a saddle that was converged on DFT's forces, with a negative curvature along its mode. DFT relaxations from its two sides gave the structures before and after it. Those could stop at 0.05 eV/Å, so either may be a shelf and no true minimum.", "top_above_the_reactants_eV": {"rev-vdW-DF2": 1.03, "r²SCAN+rVV10": 1.05, "optB88-vdW": 0.98, "RPBE": 0.95, "range": "0.10 eV, 10% of their mean size (0.07 eV without RPBE)"}, "reaction_energy_eV": {"rev-vdW-DF2": 0.41, "r²SCAN+rVV10": 0.46, "optB88-vdW": 0.38, "RPBE": 0.5, "range": "0.12 eV, 27% of their mean size (0.08 eV without RPBE)", "signs": "agree"}, "rates": {"about": "By transition-state theory, at kT/h over the highest in free energy of the top and the two sides, with no tunnelling, diffusion or count of equivalent paths. Where two fragments meet, a constant is per site, and is to be multiplied by both coverages. The adsorbate's atoms vibrate harmonically on a rigid slab, with imaginary modes and those under 50 cm⁻¹ raised to that, which understates the entropy of what is loosely bound.", "°C": [200, 300, 400], "forward": {"rev-vdW-DF2_zero_point_change_to_the_top_eV": -0.02, "rev-vdW-DF2_prefactor_over_the_top_at_300_°C_per_s": "5.6e+12", "log10_rate_constant_per_s": {"rev-vdW-DF2": [2.0, 3.9, 5.2], "r²SCAN+rVV10": [1.7, 3.7, 5.1], "optB88-vdW": [2.5, 4.3, 5.6], "RPBE": [2.8, 4.6, 5.8], "range": [1.1, 0.9, 0.7], "range_without_RPBE": [0.8, 0.6, 0.5]}}, "backward": {"rev-vdW-DF2_zero_point_change_to_the_top_eV": -0.01, "rev-vdW-DF2_prefactor_over_the_top_at_300_°C_per_s": "6.0e+12", "log10_rate_constant_per_s": {"rev-vdW-DF2": [6.3, 7.4, 8.2], "r²SCAN+rVV10": [6.5, 7.6, 8.4], "optB88-vdW": [6.4, 7.6, 8.3], "RPBE": [8.0, 8.8, 9.4], "range": [1.7, 1.4, 1.2], "range_without_RPBE": [0.2, 0.2, 0.2]}}}, "in_rev-vdW-DF2": {"apart": {"MoOCl2*": "Mo to 4 Mo; Cl to 1 Mo (×2); O to 1 Mo", "MoCl2*": "Mo to 4 Mo; Cl to 1 Mo (×2)", "O*": "O to 3 Mo"}, "along_the_path": {"before": {"eV_against_the_top_on_the_structures_mesh": -0.79, "parting_Mo1–O4_Å": 1.79, "bonded": "Mo to 4 Mo; Cl to 1 Mo (×2); O to 1 Mo"}, "top": {"eV_against_the_top_on_the_structures_mesh": 0.0, "parting_Mo1–O4_Å": 3.54, "bonded": "Mo to 4 Mo; Cl to 1 Mo (×2); O to 1 Mo"}, "after": {"eV_against_the_top_on_the_structures_mesh": -0.42, "parting_Mo1–O4_Å": 4.13, "bonded": "Mo to 4 Mo; Cl to 1 Mo (×2); O to 3 Mo"}}, "at_the_top": {"bonds_to_the_slab_Å": {"Mo1–Mo(s)": [2.29, 2.82, 2.83, 3.03], "Cl2–Mo(s)": [2.5], "Cl3–Mo(s)": [2.51], "O4–Mo(s)": [1.76]}, "own_bonds_Å": {"Mo1–Cl2": 2.38, "Mo1–Cl3": 2.38}, "bader_charge_e": -1.42, "bader_charges_e": {"Mo1": 0.61, "Cl2": -0.58, "Cl3": -0.58, "O4": -0.87}, "work_function_eV": {"clean": 4.15, "with_it": 4.46}, "d_band_centre_of_the_bonded_atoms_when_clean_eV": -0.3, "largest_move_of_a_slab_atom_Å": 0.33, "wavenumbers_cm-1": "95i 78 93 115 139 170 184 199 202 284 337 725", "structure_Å": "Mo1 0.00 0.00 1.61; Cl2 -1.79 1.45 2.25; Cl3 1.43 -1.79 2.25; O4 -2.62 -2.38 1.44; Mo(s) -1.82 -1.79 -0.02; Mo(s) 1.09 1.09 -0.08; Mo(s) -1.82 1.12 -0.24; Mo(s) 1.10 -1.83 -0.24"}}, "run_times": ["a search for a fragment's poses with the learned potential PET-MAD (112 atoms): 1,337 s on 16 vCPUs (Intel Xeon).", "a search for a step's saddles with the learned potential PET-MAD (112 atoms): 1,744 s on 16 vCPUs (AMD EPYC).", "rev-vdW-DF2 search for a saddle and its ends in our DFT code, with the learned potential PET-MAD choosing the steps (112 atoms): 1,227 s on 16 vCPUs (AMD EPYC).", "rev-vdW-DF2 relaxation of a slab in our DFT code (108 atoms): 56 s on 16 vCPUs (AMD EPYC).", "rev-vdW-DF2 single point on a slab in our DFT code, with a search for lower electronic states, 3 runs (108 to 112 atoms): 35 to 1,306 s each on 16 vCPUs (AMD EPYC, Intel Xeon).", "r²SCAN+rVV10 single point on a slab in our DFT code, with a search for lower electronic states, 2 runs (108 to 112 atoms): 332 s each on 16 vCPUs (AMD EPYC, Intel Xeon).", "optB88-vdW single point on a slab in our DFT code, with a search for lower electronic states, 2 runs (108 to 112 atoms): 64 to 247 s each on 16 vCPUs (AMD EPYC, Intel Xeon).", "RPBE single point on a slab in our DFT code, with a search for lower electronic states, 2 runs (108 to 112 atoms): 77 to 180 s each on 16 vCPUs (Intel Xeon).", "searches for saddles and their ends with a learned potential, and not DFT (112 atoms): 9 s on one shared H100.", "rev-vdW-DF2 force constants of an adsorbate by finite differences in our DFT code (112 atoms): 540 s on 16 vCPUs (AMD EPYC)."]}